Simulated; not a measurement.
{"formula": "NaYbP2S6", "space_group": "P-1", "property": "a calculation that gave no result", "of": "the band gap in LAK, TASK, mTASK or HLE17, semilocal stand-ins for a hybrid", "method": {"name": "a meta-GGA made for gaps, starting from the crystal as relaxed in r²SCAN", "program": "VASP 6.6.1", "settings": {"functional": "HLE17"}, "in_general": "Each meta-GGA is self-consistent on the ground state's structure and magnetic order, without spin–orbit coupling. Against measured gaps, our mean signed errors for s–p semiconductors and for insulators over 4.5 eV were: TASK +0.1 and −0.5 eV, mTASK +0.4 and +0.5, LAK −0.2 and −2.4, HLE17 −0.3 and −1.7, and r²SCAN −0.6 and −2.5. All were low for oxides with empty d shells, and TASK averaged −0.7 in oxides and fluorides. VASP gives the levels, and our own scripts find the band edges. Any check in GPAW calls Libxc through a wrapper of our own for LAK and HLE17, and makes some of its PAW files afresh."}, "notes": ["Its times may leave out other runs that it had begun."], "structure": {"cell": {"a": 6.935, "b": 7.127, "c": 9.165, "alpha": 86.99, "beta": 87.95, "gamma": 88.47}, "sites": [["Na", "2i", 0.0333, 0.1053, 0.2174], ["Yb", "2i", 0.4785, 0.6182, 0.2474], ["P", "2i", 0.1501, 0.5366, 0.5281], ["P", "2i", 0.4343, 0.8907, 0.9355], ["S", "2i", 0.1497, 0.533, 0.7482], ["S", "2i", 0.2062, 0.7958, 0.0605], ["S", "2i", 0.2012, 0.7886, 0.427], ["S", "2i", 0.33, 0.3355, 0.4476], ["S", "2i", 0.3572, 0.3161, 0.0636], ["S", "2i", 0.3686, 0.0192, 0.7426]], "relaxed_in": "r²SCAN", "starting_structure": "a measured one from the Crystallography Open Database"}, "notes_on_the_results": {"notes": ["It was stopped before it finished."]}, "run_times": {"this_calculation": ["VASP, HLE17 ground state and band-edge search, including its r²SCAN start, unfinished (20 atoms, 60 k-points, spin-polarised): 6.0 h on 16 vCPUs (AMD EPYC)."]}}